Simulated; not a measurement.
{"formula": "CaNiGa", "space_group": "P4/nmm", "property": "electric field gradients and quadrupole couplings", "method": {"name": "r²SCAN", "program": "our DFT code", "known_error": "In our tests on 74 crystals, 83 quadrupole couplings of various elements lay typically 10% from the measured ones, and within 25% four times in five, though small ones can be far off."}, "notes": ["The gradients are for atoms at rest. Vzz is the tensor's principal value of largest size. A coupling is the size of eQVzz/h, for the isotope's tabulated quadrupole moment Q (Stone, IAEA, INDC(NDS)-0833, 2021).", "The gradient at Ni is less sure than the known error says. In our repeats of gradients over 0.3 × 10²¹ V/m² that passed our other checks, our DFT code's and VASP's sizes differed by over a quarter at 17 of 48 sites of Ni and 12 of 44 of Ir, against 4% of all others."], "caution": "Some of these results are doubtful; see the notes after them.", "structure": {"origin_choice": 2, "cell": {"a": 4.221, "c": 6.682}, "sites": [["Ca", "2c", 0.25, 0.25, 0.3158], ["Ni", "2a", 0.75, 0.25, 0], ["Ga", "2c", 0.25, 0.25, 0.8253]], "relaxed_in": "r²SCAN", "starting_structure": "a calculated one from the Alexandria database"}, "values": {"sites": {"Ca": {"Vzz_1e21_V_per_m2": -0.15, "asymmetry": 0.0, "isotope": "43Ca", "quadrupole_coupling_size_MHz": 0.151, "highest_NQR_line_MHz": 0.032}, "Ni": {"Vzz_1e21_V_per_m2": 0.95, "asymmetry": 0.0, "isotope": "61Ni", "quadrupole_coupling_size_MHz": 3.72, "highest_NQR_line_MHz": 1.86}, "Ga": {"Vzz_1e21_V_per_m2": 2.35, "asymmetry": 0.0, "Vzz_axis": "along c", "isotope": "69Ga", "quadrupole_coupling_size_MHz": 9.72, "highest_NQR_line_MHz": 4.86}}}, "ground_state": {"method": "r²SCAN", "program": "our DFT code", "energy_above_hull_meV_per_atom": 26, "magnetic_order": "none"}, "notes_on_the_results": {"notes": ["By Löwdin's projections, Ga's p orbital along the axis of Vzz holds 0.94 electrons, and the two across it 0.90 each on average. These counts move charge from anions to cations, so they compare only between sites with like neighbours, and to about 0.03 electron. In our tests an imbalance of under 0.2 electron followed the gradient poorly.", "At Ca and Ni, a coarser mesh of k-points may change the gradient by up to a quarter, or by 0.04 × 10²¹ V/m² where it is small."]}, "run_times": {"this_property": ["Our DFT code, r²SCAN single point with electric field gradients (6 atoms, 3,200 k-points): 12 s on 16 vCPUs (AMD EPYC).", "Our DFT code, r²SCAN single point with electric field gradients (6 atoms, 1,536 k-points): 28 s on 4 vCPUs (AMD EPYC).", "Our DFT code, r²SCAN single point (6 atoms, 720 k-points): 19 s on 4 vCPUs (AMD EPYC).", "Together these used 6.3 vCPU-minutes."]}}